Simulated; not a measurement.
{"formula": "Cr6CoRh5", "space_group": "Immm", "property": "relaxed structure and formation energy", "method": {"name": "r²SCAN", "program": "dft", "known_error": "On magnetic metals in our tests, it missed measured formation enthalpies by 0.08 eV per atom and volumes by 2% on average. Its competing phases and elements may have used any of our builds. Put on one zero, their energies agreed within 0.13 meV per atom in nine of ten, but about one magnetic run in fifty ended in another state."}, "notes": ["A learned potential took the relaxation's first steps, and DFT finished it. No distortion of lower symmetry was looked for, except any that an order of spins or orbitals brings, so the crystal may be unstable against one.", "In our tests the cohesive energies of 22 transition metals missed by 0.4 eV per atom on average, and a compound carries its elements' errors in proportion.", "The states at the Fermi level are averaged over about 0.1 eV.", "A label such as Cr1 counts that element's sites, in the structure's order.", "The formation energy is relative to antiferromagnetic bcc Cr, ferromagnetic fcc Co (lower in r²SCAN than its usual form) and fcc Rh.", "Our list of phases has no other structure of this formula, so none was compared.", "r²SCAN puts the magnetic metals Cr, Fe and Co too low in energy beside many of their compounds, so one that has been made can seem unstable, most of all where that element is among its competing phases. In our tests, the formation energies of CoSb, Co₂P, Zr₂Co, HfCo₂, FeGe, FeSi and Cr₃Si lay about 0.1 to 0.2 eV per atom above measured ones, but those of Pt's alloys with Cr or Fe (CrPt₃, FePt, FePt₃ and Fe₃Pt) lay about as far below.", "r²SCAN can give a metal moments that are too large, or that the real one lacks, and can choose the wrong order.", "r²SCAN's large moments on Cr made several metals' volumes over 5% too large in our tests."], "values": {"formation_energy_eV_per_atom": -0.077, "energy_above_hull_meV_per_atom": 55, "cohesive_energy_eV_per_atom": 4.48, "band_gap_eV": 0.0, "states_at_fermi_level_per_eV_per_atom": 1.07, "unenhanced_sommerfeld_coefficient_mJ_per_K2_per_mol_of_atoms": 2.51, "density_g_per_cm3": 9.18, "volume_Å3_per_atom": 13.34, "magnetic_order": "antiferromagnetic", "kind_of_order_is_decided_in_this_method": true, "net_moment_μB_per_formula_unit": 0.0, "dimensions_of_bonding": 3, "is_polar": false, "nearest_neighbours_Å": {"Cr–Rh": 2.59, "Cr–Co": 2.6}, "neighbours": {"Cr1": "6 Rh (2 at 2.59, 2 at 2.67 and 2 at 2.68 Å), 2 Co at 2.62 Å and 4 Cr at 2.68 Å [cuboctahedron]", "Cr2": "1 Co at 2.60 Å, 7 Rh at 2.63 to 2.71 Å and 4 Cr (2 at 2.68 and 2 at 2.74 Å) [cuboctahedron]", "Co": "8 Cr (4 at 2.60 and 4 at 2.62 Å) and 4 Rh at 2.67 Å [cuboctahedron]", "Rh1": "8 Cr (4 at 2.64 and 4 at 2.67 Å) and 4 Rh at 2.71 Å [cuboctahedron]", "Rh2": "8 Cr (2 at 2.59, 4 at 2.63 and 2 at 2.71 Å), 2 Co at 2.67 Å and 2 Rh at 2.72 Å [cuboctahedron]", "Rh3": "8 Cr (2 at 2.63, 4 at 2.67 and 2 at 2.68 Å) and 4 Rh (2 at 2.71 and 2 at 2.72 Å) [cuboctahedron]"}, "shortest_distances_of_other_pairs_Å": {"Co–Co": 3.83}, "lowest_mixture_of_other_formulas": [{"formula": "CrRh", "space_group": "Pmma", "share_of_atoms": 0.833, "formation_energy_eV_per_atom": -0.159, "structure_is_by_analogy": true}, {"formula": "Co", "share_of_atoms": 0.083}, {"formula": "Cr", "share_of_atoms": 0.083}], "energy_above_that_mixture_meV_per_atom": 55}, "structure": {"cell": {"a": 3.827, "b": 7.33, "c": 11.418}, "sites": [["Cr", "4g", 0, 0.2451, 0], ["Cr", "8l", 0, 0.2539, 0.3358], ["Co", "2b", 0, 0.5, 0.5], ["Rh", "2c", 0.5, 0.5, 0], ["Rh", "4i", 0, 0, 0.1636], ["Rh", "4j", 0.5, 0, 0.3323]], "relaxed_in": "r²SCAN", "before_relaxation": {"source": "a calculated one from the Alexandria database", "space_group": "Immm", "cell": {"a": 3.724, "b": 7.311, "c": 11.367}, "sites": [["Cr", "4g", 0, 0.245, 0], ["Cr", "8l", 0, 0.2537, 0.3386], ["Co", "2b", 0, 0.5, 0.5], ["Rh", "2c", 0.5, 0.5, 0], ["Rh", "4i", 0, 0, 0.1618], ["Rh", "4j", 0.5, 0, 0.3314]]}}, "notes_on_the_results": {"notes": ["The hull is built from a list of measured and predicted phases of these elements, in the same method. Most of those were relaxed by a learned potential and then loosely by DFT, which in a few left the potential's cell as it was. Where a further search of such a phase's structure and magnetic order ended lower and lowers the hull, that result counts."]}, "run_times": {"relaxation_and_ground_state": ["The learned potential PET-OMat, first guess at the structure, which DFT may not use (12 atoms): 10 s on 4 vCPUs (AMD EPYC).", "r²SCAN single point (12 atoms, 72 k-points, spin-polarised): 9.6 min on 4 vCPUs (Intel Xeon).", "r²SCAN relaxation, 4 runs (spin-polarised): from 39 s (12 atoms, 288 k-points, 7 steps) to 1.7 min (24 atoms, 270 k-points, 6 steps) on 16 vCPUs (Intel Xeon), summing to 4.5 min.", "r²SCAN single point (12 atoms, 300 k-points, light settings): 24 s on 4 vCPUs (Intel Xeon).", "r²SCAN single point, 37 runs (spin-polarised): from 12 s to 2.4 min (both of those: 12 atoms, 300 k-points, light settings) on 16 vCPUs (Intel Xeon), summing to 25 min.", "r²SCAN single point with band energies (24 atoms, 270 k-points, bands at 150 k-points, spin-polarised): 2.3 min on 16 vCPUs (Intel Xeon).", "Together these used 9.2 vCPU-hours."]}}